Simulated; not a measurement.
{"formula": "Ag2GeTe3", "space_group": "Imm2", "property": "plasma frequency and Fermi velocity", "method": {"name": "r²SCAN+rVV10", "program": "The DFT code and BoltzTraP2 26.3.1", "known_error": "In our tests on 28 metals, its plasma frequencies missed the measured ones by 13% in the median and were mostly too high, most of all in the magnets Fe and FeSn, at 1.7 and 2.6 times the measured."}, "notes": ["BoltzTraP2 interpolated the bands from 3306 irreducible k-points. The sums over the Fermi surface are at 300 K, without spin–orbit coupling. The plasma frequency is Drude's, unscreened. All electrons are taken to have one mean free path λ, which isn't calculated. Correlations that make electrons heavier are left out.", "The remaining notes are on the crystal's structure and ground state.", "r²SCAN+rVV10 puts Cu's and Ag's filled d levels too high, so such a compound's gap is typically 0.6 to 1.1 eV too narrow, and can close."], "caution": "Some of these results are doubtful; see the notes after them.", "values": {"plasma_frequency_eV": 1.27, "rms_fermi_velocity_1e5_m_per_s": 3.4, "resistivity_times_mean_free_path_1e-16_ohm_m2": 112, "lowest_plasma_frequency_eV": 0.9, "highest_plasma_frequency_eV": 1.63, "resistivity_times_mean_free_path_along_best_axis_1e-16_ohm_m2": 78.1, "resistivity_times_mean_free_path_along_worst_axis_1e-16_ohm_m2": 202}, "structure": {"cell": {"a": 4.441, "b": 13.141, "c": 6.329}, "sites": [["Ag", "4d", 0, 0.3372, 0], ["Ge", "2a", 0, 0, 0.0272], ["Te", "2b", 0, 0.5, 0.2775], ["Te", "4d", 0, 0.1644, 0.2483]], "relaxed_in": "r²SCAN+rVV10", "starting_structure": "a calculated one, made by putting other elements into a structure from the Materials Project or the Crystallography Open Database and relaxing it with the learned potential PET-OMat"}, "ground_state": {"method": "r²SCAN+rVV10", "program": "dft", "energy_above_hull_meV_per_atom": 21, "magnetic_order": "none"}, "notes_on_the_results": {"notes": ["The plasma frequency is 1.63 eV along a, 1.18 along c and 0.90 along b, with a root mean square of 1.27. On their own k-mesh, these sums have 0.16 states per eV and atom at the Fermi level.", "The resistivity times λ is 78.1 × 10⁻¹⁶ Ω m² along a, 111 along c and 202 along b, with a harmonic mean of 112.", "In this method it has few carriers, whose number rests on a slight overlap of the bands, so these figures are only rough.", "The remaining notes are on the crystal's structure and ground state.", "Another structure of this formula, one from our own calculations in space group Cc, lies 8 meV per atom below the crystal."]}, "run_times": {"this_property": ["r²SCAN+rVV10 single point with band energies (6 atoms, 243 k-points, bands at 77 k-points): 24 s on 4 vCPUs (AMD EPYC).", "r²SCAN+rVV10 single point with band energies, 9 runs (6 atoms, 243 k-points): from 13 s (bands at 320 k-points) to 49 s (bands at 1,653 k-points) on 16 vCPUs (AMD EPYC), summing to 4.0 min.", "BoltzTraP2, band interpolation and Boltzmann transport, 4 runs (6 atoms, 3 bands): from 2 s (77 irreducible k-points) to 7 s (1,268 irreducible k-points) on 4 vCPUs, summing to 14 s.", "BoltzTraP2, band interpolation and Boltzmann transport (6 atoms, 3 bands, 3,306 irreducible k-points): 34 s on 32 vCPUs (Intel Xeon).", "Together these used 85 vCPU-minutes."]}}